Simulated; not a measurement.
{"property": "migration barrier of a dopant or an impurity", "host": "HfZrO4", "host_structure": "ordered ferroelectric", "guest": "As", "defect": "interstitial As", "charge": 5, "unpaired_electrons": 0, "choice_of_charge": "A rough first look in r²SCAN tried the charges +5, +3, +1 and −1. This one was taken as the lowest of those over part of the gap. It needn't be the stable one at a given Fermi level.", "definition": "The highest point of the lowest path that was found on which the guest can travel without end in at least one direction, counted from the defect's lowest form (a form is a relaxed local minimum), at a fixed charge and spin. As for diffusion in equilibrium, the path needn't pass through that form, though a guest that starts there has to get out of it first. The guest may take a host atom's site while that atom stays beside it (within 3.3 Å for the lowest form, unless the path has a lower one, and about 4.7 Å on the way, or 0.3 Å more in the larger cell). It leaves out the energy to form the defect, and any trapping at others.", "method": "Plane-wave PAW DFT in our DFT code, on the host's r²SCAN lattice, with the supercell fixed and all atoms free. Forms were relaxed from many starts and joined by climbing-image elastic bands, in r²SCAN at 420 eV, in 96 sites with one mean-value k-point. The search then went on from its low forms and hops in 240 sites with the Γ point. In all it took 232 relaxations and 184 bands in r²SCAN. r²SCAN's barrier is from single points on the deciding structures, at 520 eV with one mean-value k-point. HSE06's adds to each of those the change from r²SCAN to HSE06 in the 96-site cell, where both relaxed the forms and the bands. HSE06 had no search of its own. The barrier has no spin polarisation. Single points at 420 eV, with the searches' k-points, then tested the lowest form and the highest saddle against r²SCAN's triplet and, if that lay under 2.5 eV above, against a start with opposite spins. Warnings about magnetism can come from those. A charged cell has a uniform background, and no correction, which would nearly cancel in a barrier. There is no zero-point, thermal, spin–orbit or added dispersion term.", "known_errors": "Against measured barriers of interstitials, r²SCAN missed 13 in covalent semiconductors, mostly silicon, by 0.11 eV on average (at worst 0.75 too low); 5 of H, Li and He in TiO₂, SnO₂ and In₂O₃ by 0.42 eV on average (at worst 1.15 too low); and 10 loosely measured ones, most in nitrides, by 0.43 eV on average (at worst 1.15 too low). HSE06 did about as well. None was of a halogen or in HfO₂, ZrO₂ or Al₂O₃, and a measured barrier can include trapping or be along a harder direction. The search can miss a lower form or path. A second one, with other random starts and twice the effort, moved 3 of 97 barriers by over 0.1 eV. VASP, on the same structures, came within 0.02 eV of 18 r²SCAN barriers of closed-shell defects in hosts with a gap, on average, and 0.11 at worst.", "migration_barrier_eV": {"r2SCAN": 2.52, "HSE06": 2.76}, "r2SCAN_barrier_is_for_travel": "along [1 0 0]", "directions": {"about": "These are r²SCAN's as relaxed, and those by extent count from form A. Directions and planes are in the conventional cell, and stand for their equivalents, which together may span more dimensions than one path does. All but the lowest had a lighter search, and so are upper bounds.", "r2SCAN_barriers_by_extent_of_travel_eV": {"along [1 0 0]": 2.51, "within the (0 1 0) plane": 2.97, "in all three dimensions": 3.85}}, "path": {"about": "Structures and energies here are r²SCAN's as relaxed, before the final single points, and energies count from form A. A letter stands for all of a form's copies by symmetry, and a hop may be taken either way. Up to five of the lowest forms are listed, with those on the path. Other atoms than those named may lie well off their sites.", "forms": {"A": {"r2SCAN_energy_eV": 0.0, "is": "As between the sites. Nearest to the guest are 6 O at 1.79 to 1.85 Å."}, "B": {"r2SCAN_energy_eV": 0.18, "is": "As between the sites. Nearest to the guest are 6 O at 1.79 to 1.87 Å."}, "C": {"r2SCAN_energy_eV": 1.12, "is": "As between the sites, with a displaced Hf atom 2.8 Å from it. Nearest to the guest are 5 O at 1.70 to 1.84 Å."}, "D": {"r2SCAN_energy_eV": 1.34, "is": "As between the sites. Nearest to the guest are 6 O at 1.76 to 1.92 Å."}, "E": {"r2SCAN_energy_eV": 1.49, "is": "As between the sites, with a displaced Zr atom 2.8 Å from it. Nearest to the guest are 5 O at 1.69 to 1.88 Å."}, "F": {"r2SCAN_energy_eV": 2.03, "is": "As between the sites. Nearest to the guest are 5 O at 1.69 to 1.85 Å."}, "G": {"r2SCAN_energy_eV": 2.12, "is": "As between the sites. Nearest to the guest are 5 O at 1.69 to 1.88 Å."}, "H": {"r2SCAN_energy_eV": 2.14, "is": "As between the sites. Nearest to the guest are 4 O at 1.65 to 1.69 Å."}, "I": {"r2SCAN_energy_eV": 2.15, "is": "As between the sites. Nearest to the guest are 4 O at 1.65 to 1.68 Å."}, "J": {"r2SCAN_energy_eV": 2.19, "is": "As between the sites. Nearest to the guest are 5 O at 1.69 to 1.85 Å."}}, "hops": [{"hop": 1, "between": ["I", "A"], "largest_moves": "As by 1.6 Å", "r2SCAN_energies_along_it_eV": [2.15, 2.29, 2.05, 1.4, 0.79, 0.31, 0.0]}, {"hop": 2, "between": ["J", "I"], "largest_moves": "O by 0.7 Å and As by 0.7 Å", "r2SCAN_energies_along_it_eV": [2.19, 2.23, 2.51, 2.27, 2.15], "is_the_highest": true}, {"hop": 3, "between": ["B", "J"], "largest_moves": "As by 1.0 Å and O by 0.9 Å", "r2SCAN_energies_along_it_eV": [0.18, 0.47, 0.99, 1.31, 1.87, 2.39, 2.19]}, {"hop": 4, "between": ["B", "G"], "largest_moves": "As by 1.1 Å and O by 1.0 Å", "r2SCAN_energies_along_it_eV": [0.18, 0.63, 0.89, 1.46, 2.17, 2.12]}, {"hop": 5, "between": ["H", "G"], "largest_moves": "As by 0.7 Å", "r2SCAN_energies_along_it_eV": [2.14, 2.22, 2.34, 2.22, 2.12]}, {"hop": 6, "between": ["F", "H"], "largest_moves": "O by 0.7 Å and As by 0.7 Å", "r2SCAN_energies_along_it_eV": [2.03, 2.15, 2.41, 2.23, 2.14]}, {"hop": 7, "between": ["A", "F"], "largest_moves": "As by 1.0 Å and O by 0.9 Å", "r2SCAN_energies_along_it_eV": [0.0, 0.25, 0.83, 1.63, 2.23, 2.03]}], "a_sequence_of_hops_that_repeats": [1, 2, 3, 4, 5, 6, 7], "at_the_highest_saddle": "Nearest to the guest are 4 O at 1.67 to 1.74 Å."}, "r2SCAN_as_relaxed_by_sites_in_the_supercell_eV": {"96": 2.79, "240": 2.52, "96, for the larger cell's form and saddle": 2.79}, "structures": {"about": "The cells are the host's r²SCAN ones. The atoms are those within 4.5 Å of the guest, in Å from it, as r²SCAN relaxed them. The saddle needn't lie beside the lowest form.", "space_group": "Pc (7)", "conventional_cell_ang": [[5.079, 0.0, 0.0], [0.0, 5.051, 0.0], [-0.016, 0.0, 5.266]], "supercell_ang": [[10.173, -10.103, -5.266], [-10.173, -10.103, 5.266], [-5.046, -10.103, -10.531]], "lowest_form": ["As 0.00 0.00 0.00", "O -0.90 0.88 -1.28", "O 0.92 -1.05 1.13", "O -1.36 -1.16 0.29", "O 0.82 -1.02 -1.27", "O 1.31 1.29 0.00", "O -0.77 1.15 1.22", "Hf -0.10 -0.15 2.75", "Hf -0.22 2.79 -0.54", "Hf -0.15 -2.83 -0.55", "Zr 2.81 0.06 -0.79", "O -1.45 -1.49 -2.19", "Zr -2.92 -0.22 -0.88", "Hf -0.14 -0.18 -3.18", "O 1.74 0.83 -2.58", "O 1.65 0.91 2.86", "O -3.43 1.50 0.07", "O 3.57 -1.27 0.57", "O 1.63 -3.48 0.13", "O -0.92 -3.54 1.22", "O -1.46 -1.58 3.27", "Zr 2.35 2.56 1.92", "Zr 2.38 -2.58 1.93", "O 1.06 3.80 0.79", "O 1.14 -1.50 3.65", "O 1.11 3.54 -1.83", "O -1.48 3.82 0.64", "Zr -2.74 -2.59 1.85", "Zr -2.81 2.49 1.89", "O -3.96 -1.18 0.78", "O 3.87 1.31 1.00", "O -1.07 0.95 4.05", "O -1.45 3.50 -2.06", "O -0.91 1.50 -3.94", "O 3.53 -1.45 -2.08", "O -3.47 0.79 -2.59", "O -3.46 0.78 2.71"], "highest_saddle": ["As 0.00 0.00 0.00", "O 0.68 0.40 1.47", "O 0.53 1.03 -1.22", "O -0.50 -1.61 -0.14", "O -1.55 0.77 0.17", "O 1.92 -1.33 -0.47", "Hf -2.05 -1.00 1.36", "Zr 1.27 -0.73 -2.37", "Zr 1.18 2.43 0.78", "O -0.48 -1.89 2.35", "O 2.88 1.19 0.20", "Hf -1.60 2.12 -1.73", "O -2.24 0.34 -2.40", "Zr 1.05 -3.14 0.77", "O -0.30 3.38 -0.41", "O -2.96 -1.67 -0.44", "O -0.27 -2.04 -2.96", "O 2.16 -1.99 2.13", "Hf 3.46 -0.58 1.08", "O -2.35 0.30 2.81", "Zr 0.98 -0.71 3.48", "O 0.25 0.37 -3.75", "O -0.27 3.00 2.30", "Hf -1.64 -3.07 -1.60", "O 2.98 0.35 -2.57", "O 2.84 0.36 2.86", "O 0.21 -3.91 -1.04", "O 2.28 3.55 -0.52", "O -0.30 3.01 -3.01", "O 0.22 1.02 4.14", "O -2.85 3.20 -0.49", "Hf 3.56 2.09 -1.58", "O 2.34 3.15 2.17"]}, "warnings_in_any_run_including_those_set_aside": {"cutoff_below_recommended": "The cutoff of 420 eV is below the recommended 500 eV.", "changed_orbitals": "An atom's p, d or f electrons moved to other orbitals or atoms between two SCF runs.", "neb_end_point": "The last end point is at least 0.024 eV higher than another geometry on the same side of the energy maximum, so the barrier from this end point is underestimated."}, "run_times": ["a first look at one charge, with several r²SCAN relaxations side by side, in our DFT code (97 atoms): 451 s on 16 vCPUs (AMD EPYC).", "a stretch of the search, which is many r²SCAN relaxations and elastic bands, in our DFT code, 7 runs (97 to 241 atoms): 4,258 to 6,683 s each on 16 vCPUs (AMD EPYC).", "r²SCAN single point, in our DFT code, 2 runs (97 atoms): 28 to 29 s each on 16 vCPUs (AMD EPYC).", "r²SCAN single point, at the higher cutoff and on the finer mesh, in our DFT code, 5 runs (241 atoms): 84 to 112 s each on 16 vCPUs (AMD EPYC).", "relaxations in r²SCAN and then in HSE06, in our DFT code, 2 runs (97 atoms): 131 to 133 s each on 16 vCPUs (AMD EPYC).", "elastic bands in r²SCAN and then in HSE06, with their ends' relaxations, in our DFT code, 3 runs (97 atoms): 445 to 544 s each on 16 vCPUs (AMD EPYC).", "HSE06 single point, in our DFT code (97 atoms): 81 s on 16 vCPUs (AMD EPYC).", "r²SCAN single points that test a closed shell against spin-polarised states, in our DFT code, 3 runs (97 to 241 atoms): 73 to 232 s each on 16 vCPUs (AMD EPYC)."]}